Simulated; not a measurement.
{"material": "amorphous B₀.₇Sr₀.₃O₁.₃₅ on 4H-SiC", "family": "amorphous insulators on GaN and silicon carbide", "design": {"channel": "4H-SiC", "host": "B", "guest": "Sr", "share": 0.3, "nitrogen": 0}, "what": "one periodic stack of amorphous B₀.₇Sr₀.₃O₁.₃₅ and 4H-SiC(0001), with two interfaces", "formula": "Sr15B34C120H24O78Si120", "method": "Quenched from the melt with the learned potential PET-MAD, and partly relaxed in r²SCAN with the channel's inner planes held. The barriers use this stack's line-up, HSE06 edges for the channel, and dielectric-dependent PBE0 edges for the vibrating glass. The channel is two mirrored halves, whose backs are capped with hydrogen and face each other across a gap.", "check_against_measurements": {"summary": "Barriers for holes were compared with 18 photoemission values from three groups, mostly of simple oxides on GaN. A change of insulator within one group's values was 0.63 eV off, against 1.03 eV for predicting no change, but among the metal oxides alone it was hardly better than predicting no change. Barriers for electrons failed the same check (1.6 eV off, no better than no change), and oxynitrides, the interface's own dipole and the other properties are unchecked.", "properties": {"barrier for holes": {"bar": "missed, with an error in a change of 0.63 eV, where 0.5 was allowed and predicting no change gives 1.03", "least_change_taken_as_resolved": "0.65 eV"}}, "failed": {"barrier for electrons": "an error in a change of 1.63 eV, against a bar of 0.50 and 1.60 for predicting no change"}}, "known_limit": "Against 12 measured cases on GaN and SiC, ten of this method's conduction edges were within about 0.8 eV, as often high as low. MgO's was about 3 eV too low, and that of an oxide of Al and Ti 1.5 eV too high. So a change in the barrier for electrons between insulators was no better than predicting none.", "caveats": ["By our own rule, a cell is partly crystallised if its cations' strongest Bragg peak is over half a perfect crystal's. Glassy ones have 0.15 to 0.4 of it, and some lie between.", "The hybrid's gaps of these glasses can miss those of real films by about 2 eV either way. Silica's is 9.9 eV against a measured 8.9 (Afanas'ev and Stesmans, 2000), and MgO's barriers on GaN are 2.3 eV for holes and 0.1 for electrons, against a measured 1.2 and 2.8 (Supardan and colleagues, 2019)."], "quench_ps": 14.1, "partly_crystallised": false, "strongest_bragg_peak_of_the_cations": 0.142, "barriers_ev": {"electrons": 1.395, "holes": 3.395}, "r2scan_gap_at_one_k_point_ev": 1.896, "largest_force_left_ev_angstrom": 0.592, "structure_from_learned_potential": {"lattice_angstrom": [[9.228, 5.328, 0.0], [-9.228, 5.328, 0.0], [0.0, 0.0, 52.23]], "sites_fractional": [["Si", 0.9999, 0.5005, 0.5279], ["Si", 0.1616, 0.8362, 0.5254], ["Si", 1.0, 0.9964, 0.5247], ["Si", 0.1679, 0.3363, 0.5242], ["Si", 0.3284, 0.6643, 0.5256], ["Si", 0.3348, 0.1798, 0.5265], ["Si", 0.4942, 0.4984, 0.5235], ["Si", 0.6676, 0.8363, 0.515], ["Si", 0.4998, 0.9999, 0.5271], ["Si", 0.6655, 0.3327, 0.5268], ["Si", 0.8395, 0.6706, 0.5245], ["Si", 0.8278, 0.1652, 0.5268], ["C", 0.165, 0.6696, 0.5136], ["C", 0.333, 0.0056, 0.5153], ["C", 0.1643, 0.1665, 0.513], ["C", 0.3318, 0.5019, 0.5114], ["C", 0.4982, 0.8331, 0.5124], ["C", 0.501, 0.3362, 0.5124], ["C", 0.6667, 0.6662, 0.5133], ["C", 0.8362, 0.0029, 0.5124], ["C", 0.6641, 0.1657, 0.5133], ["C", 0.8331, 0.5006, 0.5138], ["C", 0.9993, 0.8343, 0.5111], ["C", 0.9979, 0.3327, 0.514], ["Si", 0.1655, 0.6665, 0.4773], ["Si", 0.3336, 0.002, 0.4778], ["Si", 0.1666, 0.1664, 0.4768], ["Si", 0.3322, 0.4999, 0.4761], ["Si", 0.4983, 0.8335, 0.4758], ["Si", 0.4998, 0.3328, 0.4767], ["Si", 0.6666, 0.665, 0.4758], ["Si", 0.8352, 0.0023, 0.4758], ["Si", 0.6661, 0.1671, 0.4773], ["Si", 0.834, 0.4998, 0.4774], ["Si", 0.0007, 0.8333, 0.476], ["Si", 0.9992, 0.3337, 0.4775], ["C", 0.1667, 0.5, 0.4645], ["C", 0.3333, 0.8333, 0.4645], ["C", 0.1667, 1.0, 0.4645], ["C", 0.3333, 0.3333, 0.4645], ["C", 0.5, 0.6667, 0.4645], ["C", 0.5, 0.1667, 0.4645], ["C", 0.6667, 0.5, 0.4645], ["C", 0.8333, 0.8333, 0.4645], ["C", 0.6667, 1.0, 0.4645], ["C", 0.8333, 0.3333, 0.4645], ["C", 0.0, 0.6667, 0.4645], ["C", 0.0, 0.1667, 0.4645], ["Si", 0.1667, 0.5, 0.4283], ["Si", 0.3333, 0.8333, 0.4283], ["Si", 0.1667, 1.0, 0.4283], ["Si", 0.3333, 0.3333, 0.4283], ["Si", 0.5, 0.6667, 0.4283], ["Si", 0.5, 0.1667, 0.4283], ["Si", 0.6667, 0.5, 0.4283], ["Si", 0.8333, 0.8333, 0.4283], ["Si", 0.6667, 1.0, 0.4283], ["Si", 0.8333, 0.3333, 0.4283], ["Si", 0.0, 0.6667, 0.4283], ["Si", 0.0, 0.1667, 0.4283], ["C", 0.1667, 0.6667, 0.4162], ["C", 0.3333, 0.0, 0.4162], ["C", 0.1667, 0.1667, 0.4162], ["C", 0.3333, 0.5, 0.4162], ["C", 0.5, 0.8333, 0.4162], ["C", 0.5, 0.3333, 0.4162], ["C", 0.6667, 0.6667, 0.4162], ["C", 0.8333, 0.0, 0.4162], ["C", 0.6667, 0.1667, 0.4162], ["C", 0.8333, 0.5, 0.4162], ["C", 0.0, 0.8333, 0.4162], ["C", 0.0, 0.3333, 0.4162], ["Si", 0.1667, 0.6667, 0.3801], ["Si", 0.3333, 0.0, 0.3801], ["Si", 0.1667, 0.1667, 0.3801], ["Si", 0.3333, 0.5, 0.3801], ["Si", 0.5, 0.8333, 0.3801], ["Si", 0.5, 0.3333, 0.3801], ["Si", 0.6667, 0.6667, 0.3801], ["Si", 0.8333, 0.0, 0.3801], ["Si", 0.6667, 0.1667, 0.3801], ["Si", 0.8333, 0.5, 0.3801], ["Si", 0.0, 0.8333, 0.3801], ["Si", 0.0, 0.3333, 0.3801], ["C", 1.0, 0.5, 0.3681], ["C", 0.1667, 0.8333, 0.3681], ["C", 0.0, 0.0, 0.3681], ["C", 0.1667, 0.3333, 0.3681], ["C", 0.3333, 0.6667, 0.3681], ["C", 0.3333, 0.1667, 0.3681], ["C", 0.5, 0.5, 0.3681], ["C", 0.6667, 0.8333, 0.3681], ["C", 0.5, 1.0, 0.3681], ["C", 0.6667, 0.3333, 0.3681], ["C", 0.8333, 0.6667, 0.3681], ["C", 0.8333, 0.1667, 0.3681], ["Si", 1.0, 0.5, 0.3319], ["Si", 0.1667, 0.8333, 0.3319], ["Si", 0.0, 0.0, 0.3319], ["Si", 0.1667, 0.3333, 0.3319], ["Si", 0.3333, 0.6667, 0.3319], ["Si", 0.3333, 0.1667, 0.3319], ["Si", 0.5, 0.5, 0.3319], ["Si", 0.6667, 0.8333, 0.3319], ["Si", 0.5, 1.0, 0.3319], ["Si", 0.6667, 0.3333, 0.3319], ["Si", 0.8333, 0.6667, 0.3319], ["Si", 0.8333, 0.1667, 0.3319], ["C", 0.1667, 0.6667, 0.3198], ["C", 0.3333, 0.0, 0.3198], ["C", 0.1667, 0.1667, 0.3198], ["C", 0.3333, 0.5, 0.3198], ["C", 0.5, 0.8333, 0.3198], ["C", 0.5, 0.3333, 0.3198], ["C", 0.6667, 0.6667, 0.3198], ["C", 0.8333, 0.0, 0.3198], ["C", 0.6667, 0.1667, 0.3198], ["C", 0.8333, 0.5, 0.3198], ["C", 0.0, 0.8333, 0.3198], ["C", 0.0, 0.3333, 0.3198], ["H", 0.1667, 0.6667, 0.2993], ["H", 0.3333, 0.0, 0.2993], ["H", 0.1667, 0.1667, 0.2993], ["H", 0.3333, 0.5, 0.2993], ["H", 0.5, 0.8333, 0.2993], ["H", 0.5, 0.3333, 0.2993], ["H", 0.6667, 0.6667, 0.2993], ["H", 0.8333, 0.0, 0.2993], ["H", 0.6667, 0.1667, 0.2993], ["H", 0.8333, 0.5, 0.2993], ["H", 0.0, 0.8333, 0.2993], ["H", 0.0, 0.3333, 0.2993], ["Si", 0.0014, 0.4951, 0.0001], ["Si", 0.162, 0.8334, 0.0008], ["Si", 0.0009, 0.9934, 0.9996], ["Si", 0.1604, 0.3324, 0.9998], ["Si", 0.3342, 0.6653, 0.0], ["Si", 0.3373, 0.1649, 0.9994], ["Si", 0.4948, 0.5064, 0.9994], ["Si", 0.6716, 0.8402, 0.0003], ["Si", 0.4939, 0.9995, 0.0008], ["Si", 0.6693, 0.3381, 0.9997], ["Si", 0.828, 0.6598, 0.0008], ["Si", 0.8285, 0.1599, 0.0003], ["C", 0.167, 0.6667, 0.0111], ["C", 0.3291, 0.9981, 0.0133], ["C", 0.168, 0.1662, 0.0102], ["C", 0.3279, 0.4976, 0.0126], ["C", 0.5005, 0.8345, 0.0117], ["C", 0.5006, 0.3382, 0.0108], ["C", 0.6649, 0.6685, 0.0118], ["C", 0.838, 0.0005, 0.0127], ["C", 0.6637, 0.1672, 0.0115], ["C", 0.8362, 0.4987, 0.0124], ["C", 0.9948, 0.8273, 0.0128], ["C", 0.9946, 0.3281, 0.0127], ["Si", 0.1668, 0.6667, 0.0479], ["Si", 0.3325, 0.9997, 0.0487], ["Si", 0.167, 0.1667, 0.0475], ["Si", 0.3324, 0.4994, 0.0483], ["Si", 0.5001, 0.8335, 0.0481], ["Si", 0.5, 0.3344, 0.0476], ["Si", 0.6663, 0.6672, 0.0481], ["Si", 0.8346, 0.0001, 0.0484], ["Si", 0.6663, 0.1672, 0.048], ["Si", 0.8341, 0.4996, 0.0484], ["Si", 0.9987, 0.8322, 0.0485], ["Si", 0.9988, 0.3322, 0.0484], ["C", 0.1667, 0.5, 0.0602], ["C", 0.3333, 0.8333, 0.0602], ["C", 0.1667, 1.0, 0.0602], ["C", 0.3333, 0.3333, 0.0602], ["C", 0.5, 0.6667, 0.0602], ["C", 0.5, 0.1667, 0.0602], ["C", 0.6667, 0.5, 0.0602], ["C", 0.8333, 0.8333, 0.0602], ["C", 0.6667, 1.0, 0.0602], ["C", 0.8333, 0.3333, 0.0602], ["C", 0.0, 0.6667, 0.0602], ["C", 0.0, 0.1667, 0.0602], ["Si", 0.1667, 0.5, 0.0964], ["Si", 0.3333, 0.8333, 0.0964], ["Si", 0.1667, 1.0, 0.0964], ["Si", 0.3333, 0.3333, 0.0964], ["Si", 0.5, 0.6667, 0.0964], ["Si", 0.5, 0.1667, 0.0964], ["Si", 0.6667, 0.5, 0.0964], ["Si", 0.8333, 0.8333, 0.0964], ["Si", 0.6667, 1.0, 0.0964], ["Si", 0.8333, 0.3333, 0.0964], ["Si", 0.0, 0.6667, 0.0964], ["Si", 0.0, 0.1667, 0.0964], ["C", 0.1667, 0.6667, 0.1085], ["C", 0.3333, 0.0, 0.1085], ["C", 0.1667, 0.1667, 0.1085], ["C", 0.3333, 0.5, 0.1085], ["C", 0.5, 0.8333, 0.1085], ["C", 0.5, 0.3333, 0.1085], ["C", 0.6667, 0.6667, 0.1085], ["C", 0.8333, 0.0, 0.1085], ["C", 0.6667, 0.1667, 0.1085], ["C", 0.8333, 0.5, 0.1085], ["C", 0.0, 0.8333, 0.1085], ["C", 0.0, 0.3333, 0.1085], ["Si", 0.1667, 0.6667, 0.1446], ["Si", 0.3333, 0.0, 0.1446], ["Si", 0.1667, 0.1667, 0.1446], ["Si", 0.3333, 0.5, 0.1446], ["Si", 0.5, 0.8333, 0.1446], ["Si", 0.5, 0.3333, 0.1446], ["Si", 0.6667, 0.6667, 0.1446], ["Si", 0.8333, 0.0, 0.1446], ["Si", 0.6667, 0.1667, 0.1446], ["Si", 0.8333, 0.5, 0.1446], ["Si", 0.0, 0.8333, 0.1446], ["Si", 0.0, 0.3333, 0.1446], ["C", 1.0, 0.5, 0.1566], ["C", 0.1667, 0.8333, 0.1566], ["C", 0.0, 0.0, 0.1566], ["C", 0.1667, 0.3333, 0.1566], ["C", 0.3333, 0.6667, 0.1566], ["C", 0.3333, 0.1667, 0.1566], ["C", 0.5, 0.5, 0.1566], ["C", 0.6667, 0.8333, 0.1566], ["C", 0.5, 1.0, 0.1566], ["C", 0.6667, 0.3333, 0.1566], ["C", 0.8333, 0.6667, 0.1566], ["C", 0.8333, 0.1667, 0.1566], ["Si", 1.0, 0.5, 0.1928], ["Si", 0.1667, 0.8333, 0.1928], ["Si", 0.0, 0.0, 0.1928], ["Si", 0.1667, 0.3333, 0.1928], ["Si", 0.3333, 0.6667, 0.1928], ["Si", 0.3333, 0.1667, 0.1928], ["Si", 0.5, 0.5, 0.1928], ["Si", 0.6667, 0.8333, 0.1928], ["Si", 0.5, 1.0, 0.1928], ["Si", 0.6667, 0.3333, 0.1928], ["Si", 0.8333, 0.6667, 0.1928], ["Si", 0.8333, 0.1667, 0.1928], ["C", 0.1667, 0.6667, 0.2049], ["C", 0.3333, 0.0, 0.2049], ["C", 0.1667, 0.1667, 0.2049], ["C", 0.3333, 0.5, 0.2049], ["C", 0.5, 0.8333, 0.2049], ["C", 0.5, 0.3333, 0.2049], ["C", 0.6667, 0.6667, 0.2049], ["C", 0.8333, 0.0, 0.2049], ["C", 0.6667, 0.1667, 0.2049], ["C", 0.8333, 0.5, 0.2049], ["C", 0.0, 0.8333, 0.2049], ["C", 0.0, 0.3333, 0.2049], ["H", 0.1667, 0.6667, 0.2254], ["H", 0.3333, 0.0, 0.2254], ["H", 0.1667, 0.1667, 0.2254], ["H", 0.3333, 0.5, 0.2254], ["H", 0.5, 0.8333, 0.2254], ["H", 0.5, 0.3333, 0.2254], ["H", 0.6667, 0.6667, 0.2254], ["H", 0.8333, 0.0, 0.2254], ["H", 0.6667, 0.1667, 0.2254], ["H", 0.8333, 0.5, 0.2254], ["H", 0.0, 0.8333, 0.2254], ["H", 0.0, 0.3333, 0.2254], ["B", 0.8711, 0.7911, 0.6112], ["O", 0.8674, 0.6614, 0.6254], ["O", 0.161, 0.2931, 0.6608], ["B", 0.3589, 0.4548, 0.7041], ["O", 0.3403, 0.393, 0.5925], ["O", 0.741, 0.3189, 0.6577], ["O", 0.6128, 0.734, 0.7008], ["O", 0.4963, 0.9737, 0.5572], ["O", 0.088, 0.5677, 0.9045], ["Sr", 0.6722, 0.4927, 0.5901], ["O", 0.3997, 0.0496, 0.9307], ["O", 0.3558, 0.579, 0.6999], ["B", 0.1728, 0.2245, 0.6411], ["B", 0.9231, 0.6378, 0.6465], ["B", 0.4398, 0.2686, 0.6321], ["B", 0.2476, 0.2227, 0.724], ["O", 0.0251, 0.8405, 0.9317], ["O", 0.6595, 0.3276, 0.5572], ["O", 0.2913, 0.2034, 0.6363], ["B", 0.4746, 0.302, 0.762], ["B", 0.7398, 0.0644, 0.6902], ["Sr", 0.2555, 0.9662, 0.7368], ["Sr", 0.994, 0.2973, 0.5876], ["O", 0.9503, 0.4843, 0.7185], ["O", 0.7562, 0.9963, 0.93], ["O", 0.6834, 0.3652, 0.9684], ["Sr", 0.2295, 0.0699, 0.5948], ["O", 0.4541, 0.4071, 0.7621], ["O", 0.1278, 0.8388, 0.5565], ["O", 0.8069, 0.6311, 0.9696], ["O", 0.0292, 0.3613, 0.9311], ["O", 0.8674, 0.8307, 0.6978], ["O", 0.8083, 0.0518, 0.6141], ["B", 0.0054, 0.6037, 0.7302], ["O", 0.505, 0.2948, 0.8765], ["O", 0.0068, 0.4995, 0.5584], ["O", 0.4778, 0.4932, 0.5549], ["Sr", 0.7461, 0.7596, 0.9286], ["O", 0.9335, 0.6997, 0.6699], ["B", 0.0313, 0.2752, 0.8131], ["O", 0.345, 0.8811, 0.7761], ["O", 0.0639, 0.1569, 0.6216], ["O", 0.9922, 0.967, 0.5558], ["O", 0.4747, 0.0031, 0.9698], ["O", 0.4906, 0.2489, 0.6103], ["O", 0.8831, 0.3282, 0.8955], ["O", 0.4872, 0.5369, 0.9687], ["B", 0.3213, 0.7559, 0.7698], ["O", 0.4969, 0.1952, 0.7615], ["Sr", 0.2085, 0.3796, 0.7661], ["B", 0.4747, 0.9392, 0.6788], ["B", 0.3371, 0.3687, 0.5657], ["O", 0.894, 0.1974, 0.8086], ["Sr", 0.5792, 0.7789, 0.5723], ["O", 0.1157, 0.9075, 0.6903], ["O", 0.1492, 0.8428, 0.9695], ["O", 0.4447, 0.6419, 0.6082], ["B", 0.4704, 0.313, 0.6995], ["O", 0.8164, 0.356, 0.6128], ["O", 0.8129, 0.1353, 0.9693], ["O", 0.1399, 0.3423, 0.9688], ["Sr", 0.7444, 0.2447, 0.7339], ["B", 0.8521, 0.2066, 0.7816], ["O", 0.9532, 0.3027, 0.766], ["O", 0.3374, 0.226, 0.5573], ["B", 0.0597, 0.3926, 0.9561], ["O", 0.5885, 0.2994, 0.6928], ["Sr", 0.6229, 0.1392, 0.5904], ["B", 0.407, 0.0669, 0.9557], ["Sr", 0.1834, 0.6895, 0.5882], ["B", 0.971, 0.8167, 0.6847], ["B", 0.2311, 0.9104, 0.6769], ["O", 0.0607, 0.7223, 0.7417], ["O", 0.6895, 0.8696, 0.9694], ["O", 0.9539, 0.5243, 0.6465], ["O", 0.7606, 0.9551, 0.6783], ["O", 0.3373, 0.6686, 0.5559], ["O", 0.8514, 0.1844, 0.6991], ["Sr", 0.046, 0.4023, 0.6805], ["B", 0.3607, 0.9368, 0.6373], ["O", 0.9074, 0.9076, 0.6308], ["O", 0.8157, 0.141, 0.5569], ["O", 0.737, 0.195, 0.857], ["O", 0.4427, 0.1949, 0.8318], ["O", 0.1996, 0.3485, 0.5551], ["Sr", 0.2503, 0.7704, 0.9296], ["B", 0.4734, 0.2468, 0.8541], ["O", 0.7348, 0.7439, 0.6007], ["O", 0.2412, 0.3472, 0.7169], ["O", 0.0056, 0.9652, 0.9688], ["O", 0.994, 0.8347, 0.5929], ["B", 0.0573, 0.8844, 0.9551], ["O", 0.3567, 0.1492, 0.9687], ["B", 0.8205, 0.2636, 0.8746], ["O", 0.4745, 0.4421, 0.697], ["B", 0.9205, 0.0375, 0.6222], ["O", 0.531, 0.3475, 0.6525], ["O", 0.0127, 0.4784, 0.9687], ["O", 0.5992, 0.0333, 0.6944], ["B", 0.7362, 0.4997, 0.9553], ["O", 0.8564, 0.6995, 0.5556], ["O", 0.3449, 0.9296, 0.6917], ["B", 0.7475, 0.8404, 0.6925], ["B", 0.754, 0.0057, 0.9546], ["Sr", 0.5248, 0.0798, 0.8034], ["O", 0.7122, 0.1201, 0.7763], ["Sr", 0.6257, 0.8246, 0.6357], ["B", 0.0131, 0.4334, 0.9106], ["O", 0.1749, 0.1417, 0.7434], ["O", 0.4713, 0.6621, 0.9313], ["O", 0.2301, 0.8968, 0.6511], ["O", 0.1644, 0.3474, 0.8151], ["B", 0.3236, 0.511, 0.6036], ["B", 0.4779, 0.7072, 0.6928], ["B", 0.4354, 0.618, 0.9546], ["O", 0.3528, 0.2004, 0.7112], ["B", 0.6229, 0.3214, 0.6667], ["O", 0.4856, 0.9851, 0.6521], ["B", 0.9853, 0.8317, 0.5657], ["B", 0.8324, 0.3954, 0.6366], ["O", 0.7158, 0.503, 0.9307], ["Sr", 0.6093, 0.2615, 0.9142], ["O", 0.3014, 0.6357, 0.7629], ["O", 0.1911, 0.4884, 0.6091], ["O", 0.3592, 0.9293, 0.612], ["O", 0.342, 0.6571, 0.9687], ["O", 0.4548, 0.7912, 0.6767]]}, "structure_after_r2scan": {"lattice_angstrom": [[9.228, 5.328, 0.0], [-9.228, 5.328, 0.0], [0.0, 0.0, 52.23]], "sites_fractional": [["Si", 0.9988, 0.4961, 0.5269], ["Si", 0.1622, 0.8328, 0.5246], ["Si", 0.001, 0.9945, 0.5246], ["Si", 0.1672, 0.3343, 0.523], ["Si", 0.3274, 0.6639, 0.526], ["Si", 0.3335, 0.1767, 0.5253], ["Si", 0.4923, 0.4967, 0.5235], ["Si", 0.6672, 0.8345, 0.5171], ["Si", 0.5003, 0.0043, 0.5274], ["Si", 0.666, 0.3354, 0.5268], ["Si", 0.8398, 0.6686, 0.5241], ["Si", 0.8299, 0.1653, 0.5265], ["C", 0.1646, 0.667, 0.5133], ["C", 0.3325, 0.0038, 0.5148], ["C", 0.1636, 0.1647, 0.5124], ["C", 0.3316, 0.5025, 0.5114], ["C", 0.4985, 0.8343, 0.5137], ["C", 0.5007, 0.3355, 0.5123], ["C", 0.6659, 0.6646, 0.5136], ["C", 0.8356, 0.0008, 0.5129], ["C", 0.6654, 0.1676, 0.5137], ["C", 0.8333, 0.4995, 0.5135], ["C", 0.9997, 0.8328, 0.5108], ["C", 0.9979, 0.3305, 0.5132], ["Si", 0.1655, 0.6658, 0.4772], ["Si", 0.3336, 0.0017, 0.4775], ["Si", 0.1661, 0.1656, 0.4765], ["Si", 0.3322, 0.5002, 0.4761], ["Si", 0.499, 0.8337, 0.4763], ["Si", 0.4999, 0.3329, 0.4766], ["Si", 0.6664, 0.6651, 0.4758], ["Si", 0.8347, 0.0013, 0.4759], ["Si", 0.6664, 0.1676, 0.4775], ["Si", 0.834, 0.4996, 0.4772], ["Si", 0.0007, 0.833, 0.4758], ["Si", 0.999, 0.3331, 0.4771], ["C", 0.1667, 0.5, 0.4645], ["C", 0.3333, 0.8333, 0.4645], ["C", 0.1667, 1.0, 0.4645], ["C", 0.3333, 0.3333, 0.4645], ["C", 0.5, 0.6667, 0.4645], ["C", 0.5, 0.1667, 0.4645], ["C", 0.6667, 0.5, 0.4645], ["C", 0.8333, 0.8333, 0.4645], ["C", 0.6667, 1.0, 0.4645], ["C", 0.8333, 0.3333, 0.4645], ["C", 0.0, 0.6667, 0.4645], ["C", 0.0, 0.1667, 0.4645], ["Si", 0.1667, 0.5, 0.4283], ["Si", 0.3333, 0.8333, 0.4283], ["Si", 0.1667, 1.0, 0.4283], ["Si", 0.3333, 0.3333, 0.4283], ["Si", 0.5, 0.6667, 0.4283], ["Si", 0.5, 0.1667, 0.4283], ["Si", 0.6667, 0.5, 0.4283], ["Si", 0.8333, 0.8333, 0.4283], ["Si", 0.6667, 1.0, 0.4283], ["Si", 0.8333, 0.3333, 0.4283], ["Si", 0.0, 0.6667, 0.4283], ["Si", 0.0, 0.1667, 0.4283], ["C", 0.1667, 0.6667, 0.4162], ["C", 0.3333, 0.0, 0.4162], ["C", 0.1667, 0.1667, 0.4162], ["C", 0.3333, 0.5, 0.4162], ["C", 0.5, 0.8333, 0.4162], ["C", 0.5, 0.3333, 0.4162], ["C", 0.6667, 0.6667, 0.4162], ["C", 0.8333, 0.0, 0.4162], ["C", 0.6667, 0.1667, 0.4162], ["C", 0.8333, 0.5, 0.4162], ["C", 0.0, 0.8333, 0.4162], ["C", 0.0, 0.3333, 0.4162], ["Si", 0.1667, 0.6667, 0.3801], ["Si", 0.3333, 0.0, 0.3801], ["Si", 0.1667, 0.1667, 0.3801], ["Si", 0.3333, 0.5, 0.3801], ["Si", 0.5, 0.8333, 0.3801], ["Si", 0.5, 0.3333, 0.3801], ["Si", 0.6667, 0.6667, 0.3801], ["Si", 0.8333, 0.0, 0.3801], ["Si", 0.6667, 0.1667, 0.3801], ["Si", 0.8333, 0.5, 0.3801], ["Si", 0.0, 0.8333, 0.3801], ["Si", 0.0, 0.3333, 0.3801], ["C", 1.0, 0.5, 0.3681], ["C", 0.1667, 0.8333, 0.3681], ["C", 0.0, 0.0, 0.3681], ["C", 0.1667, 0.3333, 0.3681], ["C", 0.3333, 0.6667, 0.3681], ["C", 0.3333, 0.1667, 0.3681], ["C", 0.5, 0.5, 0.3681], ["C", 0.6667, 0.8333, 0.3681], ["C", 0.5, 1.0, 0.3681], ["C", 0.6667, 0.3333, 0.3681], ["C", 0.8333, 0.6667, 0.3681], ["C", 0.8333, 0.1667, 0.3681], ["Si", 1.0, 0.5, 0.3319], ["Si", 0.1667, 0.8333, 0.3319], ["Si", 0.0, 0.0, 0.3319], ["Si", 0.1667, 0.3333, 0.3319], ["Si", 0.3333, 0.6667, 0.3319], ["Si", 0.3333, 0.1667, 0.3319], ["Si", 0.5, 0.5, 0.3319], ["Si", 0.6667, 0.8333, 0.3319], ["Si", 0.5, 1.0, 0.3319], ["Si", 0.6667, 0.3333, 0.3319], ["Si", 0.8333, 0.6667, 0.3319], ["Si", 0.8333, 0.1667, 0.3319], ["C", 0.1667, 0.6667, 0.3198], ["C", 0.3333, 0.0, 0.3198], ["C", 0.1667, 0.1667, 0.3198], ["C", 0.3333, 0.5, 0.3198], ["C", 0.5, 0.8333, 0.3198], ["C", 0.5, 0.3333, 0.3198], ["C", 0.6667, 0.6667, 0.3198], ["C", 0.8333, 0.0, 0.3198], ["C", 0.6667, 0.1667, 0.3198], ["C", 0.8333, 0.5, 0.3198], ["C", 0.0, 0.8333, 0.3198], ["C", 0.0, 0.3333, 0.3198], ["H", 0.1667, 0.6667, 0.2993], ["H", 0.3333, 0.0, 0.2993], ["H", 0.1667, 0.1667, 0.2993], ["H", 0.3333, 0.5, 0.2993], ["H", 0.5, 0.8333, 0.2993], ["H", 0.5, 0.3333, 0.2993], ["H", 0.6667, 0.6667, 0.2993], ["H", 0.8333, 0.0, 0.2993], ["H", 0.6667, 0.1667, 0.2993], ["H", 0.8333, 0.5, 0.2993], ["H", 0.0, 0.8333, 0.2993], ["H", 0.0, 0.3333, 0.2993], ["Si", 0.0003, 0.4958, 0.0004], ["Si", 0.1609, 0.8337, 0.9999], ["Si", 0.0002, 0.994, 0.9996], ["Si", 0.1593, 0.3325, 0.9995], ["Si", 0.3341, 0.6651, 0.0002], ["Si", 0.3365, 0.1651, 0.9993], ["Si", 0.4951, 0.5052, 0.9994], ["Si", 0.671, 0.841, 0.9999], ["Si", 0.4924, 0.9994, 0.0009], ["Si", 0.669, 0.3368, 0.0], ["Si", 0.827, 0.659, 0.0007], ["Si", 0.8274, 0.1604, 0.0005], ["C", 0.1669, 0.6674, 0.0108], ["C", 0.3277, 0.9978, 0.013], ["C", 0.1674, 0.1669, 0.01], ["C", 0.3276, 0.4969, 0.0123], ["C", 0.5, 0.8346, 0.0116], ["C", 0.5003, 0.3376, 0.0107], ["C", 0.6646, 0.6691, 0.0115], ["C", 0.8371, 0.0006, 0.0125], ["C", 0.6627, 0.1663, 0.0117], ["C", 0.8354, 0.4986, 0.0126], ["C", 0.9942, 0.8271, 0.0125], ["C", 0.994, 0.3283, 0.0126], ["Si", 0.1668, 0.6671, 0.0478], ["Si", 0.3319, 0.9994, 0.0485], ["Si", 0.1669, 0.1669, 0.0474], ["Si", 0.3321, 0.499, 0.0482], ["Si", 0.5, 0.8335, 0.048], ["Si", 0.4998, 0.3343, 0.0476], ["Si", 0.6664, 0.6676, 0.048], ["Si", 0.8345, 1.0, 0.0483], ["Si", 0.666, 0.167, 0.0481], ["Si", 0.8341, 0.4996, 0.0484], ["Si", 0.9987, 0.8319, 0.0483], ["Si", 0.9986, 0.3319, 0.0484], ["C", 0.1667, 0.5, 0.0602], ["C", 0.3333, 0.8333, 0.0602], ["C", 0.1667, 1.0, 0.0602], ["C", 0.3333, 0.3333, 0.0602], ["C", 0.5, 0.6667, 0.0602], ["C", 0.5, 0.1667, 0.0602], ["C", 0.6667, 0.5, 0.0602], ["C", 0.8333, 0.8333, 0.0602], ["C", 0.6667, 1.0, 0.0602], ["C", 0.8333, 0.3333, 0.0602], ["C", 0.0, 0.6667, 0.0602], ["C", 0.0, 0.1667, 0.0602], ["Si", 0.1667, 0.5, 0.0964], ["Si", 0.3333, 0.8333, 0.0964], ["Si", 0.1667, 1.0, 0.0964], ["Si", 0.3333, 0.3333, 0.0964], ["Si", 0.5, 0.6667, 0.0964], ["Si", 0.5, 0.1667, 0.0964], ["Si", 0.6667, 0.5, 0.0964], ["Si", 0.8333, 0.8333, 0.0964], ["Si", 0.6667, 1.0, 0.0964], ["Si", 0.8333, 0.3333, 0.0964], ["Si", 0.0, 0.6667, 0.0964], ["Si", 0.0, 0.1667, 0.0964], ["C", 0.1667, 0.6667, 0.1085], ["C", 0.3333, 0.0, 0.1085], ["C", 0.1667, 0.1667, 0.1085], ["C", 0.3333, 0.5, 0.1085], ["C", 0.5, 0.8333, 0.1085], ["C", 0.5, 0.3333, 0.1085], ["C", 0.6667, 0.6667, 0.1085], ["C", 0.8333, 0.0, 0.1085], ["C", 0.6667, 0.1667, 0.1085], ["C", 0.8333, 0.5, 0.1085], ["C", 0.0, 0.8333, 0.1085], ["C", 0.0, 0.3333, 0.1085], ["Si", 0.1667, 0.6667, 0.1446], ["Si", 0.3333, 0.0, 0.1446], ["Si", 0.1667, 0.1667, 0.1446], ["Si", 0.3333, 0.5, 0.1446], ["Si", 0.5, 0.8333, 0.1446], ["Si", 0.5, 0.3333, 0.1446], ["Si", 0.6667, 0.6667, 0.1446], ["Si", 0.8333, 0.0, 0.1446], ["Si", 0.6667, 0.1667, 0.1446], ["Si", 0.8333, 0.5, 0.1446], ["Si", 0.0, 0.8333, 0.1446], ["Si", 0.0, 0.3333, 0.1446], ["C", 1.0, 0.5, 0.1566], ["C", 0.1667, 0.8333, 0.1566], ["C", 0.0, 0.0, 0.1566], ["C", 0.1667, 0.3333, 0.1566], ["C", 0.3333, 0.6667, 0.1566], ["C", 0.3333, 0.1667, 0.1566], ["C", 0.5, 0.5, 0.1566], ["C", 0.6667, 0.8333, 0.1566], ["C", 0.5, 1.0, 0.1566], ["C", 0.6667, 0.3333, 0.1566], ["C", 0.8333, 0.6667, 0.1566], ["C", 0.8333, 0.1667, 0.1566], ["Si", 1.0, 0.5, 0.1928], ["Si", 0.1667, 0.8333, 0.1928], ["Si", 0.0, 0.0, 0.1928], ["Si", 0.1667, 0.3333, 0.1928], ["Si", 0.3333, 0.6667, 0.1928], ["Si", 0.3333, 0.1667, 0.1928], ["Si", 0.5, 0.5, 0.1928], ["Si", 0.6667, 0.8333, 0.1928], ["Si", 0.5, 1.0, 0.1928], ["Si", 0.6667, 0.3333, 0.1928], ["Si", 0.8333, 0.6667, 0.1928], ["Si", 0.8333, 0.1667, 0.1928], ["C", 0.1667, 0.6667, 0.2049], ["C", 0.3333, 0.0, 0.2049], ["C", 0.1667, 0.1667, 0.2049], ["C", 0.3333, 0.5, 0.2049], ["C", 0.5, 0.8333, 0.2049], ["C", 0.5, 0.3333, 0.2049], ["C", 0.6667, 0.6667, 0.2049], ["C", 0.8333, 0.0, 0.2049], ["C", 0.6667, 0.1667, 0.2049], ["C", 0.8333, 0.5, 0.2049], ["C", 0.0, 0.8333, 0.2049], ["C", 0.0, 0.3333, 0.2049], ["H", 0.1667, 0.6667, 0.2254], ["H", 0.3333, 0.0, 0.2254], ["H", 0.1667, 0.1667, 0.2254], ["H", 0.3333, 0.5, 0.2254], ["H", 0.5, 0.8333, 0.2254], ["H", 0.5, 0.3333, 0.2254], ["H", 0.6667, 0.6667, 0.2254], ["H", 0.8333, 0.0, 0.2254], ["H", 0.6667, 0.1667, 0.2254], ["H", 0.8333, 0.5, 0.2254], ["H", 0.0, 0.8333, 0.2254], ["H", 0.0, 0.3333, 0.2254], ["B", 0.878, 0.802, 0.6081], ["O", 0.8415, 0.6579, 0.6255], ["O", 0.2265, 0.3066, 0.661], ["B", 0.4242, 0.4862, 0.713], ["O", 0.3247, 0.3682, 0.592], ["O", 0.723, 0.3081, 0.6482], ["O", 0.6846, 0.7852, 0.71], ["O", 0.4971, 0.9947, 0.5581], ["O", 0.1381, 0.5834, 0.9055], ["Sr", 0.6413, 0.5029, 0.5891], ["O", 0.4158, 0.062, 0.9304], ["O", 0.4322, 0.6167, 0.7133], ["B", 0.1856, 0.215, 0.6419], ["B", 0.91, 0.6505, 0.6466], ["B", 0.4214, 0.2238, 0.6328], ["B", 0.3089, 0.2401, 0.7278], ["O", 0.0112, 0.8432, 0.9313], ["O", 0.6603, 0.3394, 0.5575], ["O", 0.2702, 0.1586, 0.6317], ["B", 0.4724, 0.29, 0.7745], ["B", 0.7875, 0.0787, 0.6824], ["Sr", 0.3198, 0.9771, 0.738], ["Sr", 0.0192, 0.2874, 0.5873], ["O", 0.0253, 0.496, 0.7118], ["O", 0.7065, 0.0071, 0.9303], ["O", 0.6873, 0.3599, 0.9686], ["Sr", 0.2659, 0.0386, 0.5896], ["O", 0.4529, 0.395, 0.7775], ["O", 0.1312, 0.8315, 0.5559], ["O", 0.8037, 0.626, 0.9696], ["O", 0.0176, 0.3641, 0.9311], ["O", 0.934, 0.8696, 0.7023], ["O", 0.8075, 0.0497, 0.6152], ["B", 0.0823, 0.6103, 0.7252], ["O", 0.584, 0.2667, 0.8785], ["O", 0.0026, 0.4832, 0.5573], ["O", 0.4686, 0.4842, 0.5549], ["Sr", 0.7467, 0.7458, 0.9302], ["O", 0.9406, 0.7426, 0.6668], ["B", 0.9416, 0.2165, 0.8139], ["O", 0.3612, 0.8546, 0.7767], ["O", 0.0542, 0.1741, 0.6284], ["O", 1.0, 0.9644, 0.5556], ["O", 0.4726, 0.0021, 0.9697], ["O", 0.4962, 0.2367, 0.6117], ["O", 0.9277, 0.3589, 0.8903], ["O", 0.489, 0.5338, 0.9685], ["B", 0.3073, 0.7181, 0.775], ["O", 0.4899, 0.1827, 0.7702], ["Sr", 0.1959, 0.3361, 0.7736], ["B", 0.5152, 0.9293, 0.6765], ["B", 0.33, 0.3549, 0.5647], ["O", 0.822, 0.1429, 0.8], ["Sr", 0.554, 0.8044, 0.5777], ["O", 0.1601, 0.8993, 0.6897], ["O", 0.1473, 0.8439, 0.9684], ["O", 0.472, 0.6023, 0.6109], ["B", 0.5259, 0.3409, 0.701], ["O", 0.8815, 0.3887, 0.612], ["O", 0.8085, 0.137, 0.9693], ["O", 0.136, 0.3435, 0.9683], ["Sr", 0.7988, 0.264, 0.7235], ["B", 0.8255, 0.1644, 0.7712], ["O", 0.9504, 0.257, 0.7602], ["O", 0.3336, 0.2177, 0.5563], ["B", 0.0548, 0.3946, 0.9562], ["O", 0.6428, 0.3326, 0.6907], ["Sr", 0.6638, 0.1711, 0.5893], ["B", 0.4108, 0.0734, 0.9554], ["Sr", 0.1408, 0.6534, 0.5888], ["B", 0.0134, 0.8385, 0.6854], ["B", 0.2704, 0.8989, 0.6756], ["O", 0.1352, 0.7247, 0.7378], ["O", 0.6873, 0.8721, 0.9685], ["O", 0.9367, 0.5361, 0.6498], ["O", 0.8116, 0.9609, 0.6773], ["O", 0.3306, 0.6702, 0.5567], ["O", 0.8972, 0.2108, 0.6864], ["Sr", 0.0971, 0.4228, 0.6688], ["B", 0.3818, 0.8958, 0.635], ["O", 0.9262, 0.9173, 0.6277], ["O", 0.8241, 0.146, 0.557], ["O", 0.8374, 0.2373, 0.8475], ["O", 0.5026, 0.1761, 0.8337], ["O", 0.1974, 0.3423, 0.5539], ["Sr", 0.3152, 0.7874, 0.9298], ["B", 0.5427, 0.2228, 0.8562], ["O", 0.7493, 0.769, 0.5962], ["O", 0.3104, 0.3718, 0.7248], ["O", 0.004, 0.967, 0.9688], ["O", 0.0014, 0.825, 0.5923], ["B", 0.0534, 0.8846, 0.9546], ["O", 0.357, 0.1508, 0.9685], ["B", 0.8887, 0.3023, 0.8681], ["O", 0.5296, 0.4708, 0.7003], ["B", 0.9243, 0.0444, 0.6235], ["O", 0.4833, 0.2616, 0.6573], ["O", 0.0079, 0.4781, 0.969], ["O", 0.6476, 0.0496, 0.6868], ["B", 0.7425, 0.4939, 0.9553], ["O", 0.8618, 0.695, 0.5552], ["O", 0.3919, 0.9308, 0.6893], ["B", 0.8105, 0.8727, 0.6967], ["B", 0.7329, 0.0075, 0.9547], ["Sr", 0.5548, 0.0544, 0.8014], ["O", 0.6941, 0.0951, 0.7607], ["Sr", 0.6542, 0.798, 0.6378], ["B", 0.0431, 0.4508, 0.9097], ["O", 0.2212, 0.1401, 0.7437], ["O", 0.4721, 0.6591, 0.9313], ["O", 0.2581, 0.8678, 0.65], ["O", 0.0749, 0.2783, 0.8167], ["B", 0.3352, 0.4935, 0.6056], ["B", 0.5451, 0.7365, 0.7016], ["B", 0.4369, 0.6137, 0.9548], ["O", 0.4213, 0.2282, 0.7148], ["B", 0.6213, 0.3006, 0.6645], ["O", 0.5083, 0.9362, 0.6486], ["B", 0.9895, 0.8267, 0.5648], ["B", 0.8462, 0.4096, 0.6349], ["O", 0.7316, 0.4956, 0.9304], ["Sr", 0.6708, 0.2359, 0.9207], ["O", 0.2605, 0.5855, 0.7739], ["O", 0.2123, 0.4946, 0.6118], ["O", 0.3732, 0.8854, 0.6097], ["O", 0.3458, 0.6557, 0.9687], ["O", 0.5078, 0.7885, 0.6813]]}, "definitions": "The barrier for holes is the channel's valence edge less the insulator's, and that for electrons is the insulator's conduction edge less the channel's. By our own rule, the glass's valence edge passes over one filled level for every 20 anions, which in oxides usually puts it 0.2 to 0.7 eV under the highest, and with nitrogen can put it further. Its conduction edge passes over up to as many empty levels that are spread over fewer than ten atoms.", "run_times": ["r²SCAN and HSE06 on the channel's crystal (8 atoms): 8 s on 16 vCPUs (Intel Xeon).", "melt, quench and vibrations of the glass with PET-MAD, 6 runs (122 atoms): 3,415 to 3,608 s each on 4 vCPUs (AMD EPYC).", "r²SCAN relaxation of the glass in the DFT code, 6 runs (122 atoms): 306 to 1,105 s each on 16 vCPUs (AMD EPYC, Intel Xeon).", "levels of the glass in the DFT code, once with HSE06 and twice with dielectric-dependent PBE0, 6 runs (122 atoms): 267 to 363 s each on 16 vCPUs (AMD EPYC).", "melt and quench of the insulator on the channel with PET-MAD, 10 runs (295 atoms): 872 to 2,196 s each on 16 vCPUs (AMD EPYC, Intel Xeon).", "r²SCAN relaxation of the stack in the DFT code, 10 runs (391 atoms): 268 to 475 s each on 16 vCPUs (AMD EPYC, Intel Xeon)."]}